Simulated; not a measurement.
{"formula": "Zr3RuCu2", "space_group": "P4/mmm", "property": "electric field gradients and quadrupole couplings", "method": {"name": "r²SCAN", "program": "dft", "known_error": "In our tests on 74 crystals, none a known magnet or with a U, 83 quadrupole couplings lay typically 10% from the measured ones, but small ones can be far off, and in four salts with nearly degenerate d orbitals Fe's Mössbauer splittings were mostly 1.6 to 3 times too large."}, "notes": ["The gradients are for atoms at rest. Vzz is the tensor's principal value of largest size. A coupling is the size of eQVzz/h, for the isotope's tabulated quadrupole moment Q (Stone, IAEA, INDC(NDS)-0833, 2021). A site's number counts its element's sites in the structure's order.", "The gradients are those of the magnetic state, whose order, uneven filling of the orbitals or slight distortion can give a site a gradient or an asymmetry that the structure's symmetry forbids. Where it makes a site's atoms differ, the largest is given. An NQR line leaves out the hyperfine field of that order, which would split it.", "The remaining notes are on the crystal's structure and ground state.", "r²SCAN can give a metal moments that are too large, or that the real one lacks, and can choose the wrong order."], "caution": "Some of these results are doubtful; see the notes after them.", "structure": {"cell": {"a": 3.27, "c": 9.728}, "sites": [["Zr", "1a", 0, 0, 0], ["Zr", "2g", 0, 0, 0.3333], ["Ru", "1d", 0.5, 0.5, 0.5], ["Cu", "2h", 0.5, 0.5, 0.1727]], "relaxed_in": "r²SCAN", "starting_structure": "a calculated one from the Alexandria database"}, "values": {"sites": {"Zr1": {"Vzz_1e21_V_per_m2": 0.49, "asymmetry": 0.0, "isotope": "91Zr", "quadrupole_coupling_size_MHz": 2.07, "highest_NQR_line_MHz": 0.62}, "Zr2": {"Vzz_1e21_V_per_m2": 0.45, "asymmetry": 0.0, "isotope": "91Zr", "quadrupole_coupling_size_MHz": 1.92, "highest_NQR_line_MHz": 0.576}, "Ru": {"Vzz_1e21_V_per_m2": -1.62, "asymmetry": 0.0, "isotope": "101Ru", "quadrupole_coupling_size_MHz": 18.0, "highest_NQR_line_MHz": 5.41}, "Cu": {"Vzz_1e21_V_per_m2": 1.08, "asymmetry": 0.0, "Vzz_axis": "along c", "isotope": "63Cu", "quadrupole_coupling_size_MHz": 5.75, "highest_NQR_line_MHz": 2.88}}}, "ground_state": {"method": "r²SCAN", "program": "dft", "energy_above_hull_meV_per_atom": 47, "magnetic_order": "ferromagnetic", "kind_of_order_is_decided_in_this_method": false}, "notes_on_the_results": {"notes": ["By Löwdin's projections, Cu's d orbitals hold 9.65 electrons, and dxy + dx²−y² − (dxz + dyz)/2 − dz² is 0.00, with z along the axis of Vzz. These counts move charge from anions to cations, so they compare only between sites with like neighbours, and to about 0.03 electron. A positive imbalance makes Vzz more positive, but uneven p orbitals, which aren't counted, often outweigh it.", "At Zr1, Zr2 and Ru, a coarser mesh of k-points may change the gradient by up to a quarter, or by 0.04 × 10²¹ V/m² where it is small.", "The remaining notes are on the crystal's structure and ground state.", "The magnetic order is undecided, since the lowest states are too close to rank with confidence."]}, "run_times": {"this_property": ["r²SCAN single point with electric field gradients, 2 runs (6 atoms, spin-polarised): 27 s (1,800 k-points) and 79 s (3,888 k-points) on 16 vCPUs (Intel Xeon).", "r²SCAN single point (6 atoms, 968 k-points, spin-polarised): 83 s on 4 vCPUs (Intel Xeon).", "Together these used 34 vCPU-minutes."]}}